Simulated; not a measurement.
{"material": "amorphous Si₄₀Ge₂₁Te₃₉", "nominal_atomic_percent": {"Ge": 21.0, "Si": 40.0, "Te": 39.0}, "how_its_cells_were_made": "A learned potential (a NEP) cooled 6 melts of about 100 atoms (starting temperature 1200 K) at 0.7 K/ps, under 0.3 GPa, and another, PET-MAD, annealed them. VASP, in r²SCAN+rVV10 without spin, then relaxed each glass's atoms and volume at 0 K. The melts were cooled under a load, which was chosen to bring six trial glasses near their measured densities. So fast a quench leaves more disorder than a real glass has, and the composition may really crystallise or unmix.", "cells": 6, "density": {"method": "The volume that VASP's r²SCAN+rVV10 gave after the learned potential's quench.", "known_error": "It was about 4% under the measured density in 32 chalcogenide glasses and films.", "g_per_cm3": 4.4}, "thermal_conductivity": {"method": "Calculated by the harmonic theory of Allen and Feldman, in r²SCAN+rVV10 without spin, by our plane-wave PAW DFT code. That relaxed each cell's atoms again at its volume, to 0.003 eV/Å, and found its force constants by perturbation theory, at 300 eV and Γ. They were interpolated to 4×4×4 wavevectors, with the long-ranged forces of the Born charges. Those forces are left out in cells 1, 2, 4, 5 and 6, where the filled and empty levels at that k-point, which may be a defect's, lie within 0.5 eV, and the levels there are smeared by 0.05 eV. A mode's diffusivity sums its couplings to the others by the heat flux, and we gave that sum's delta function a Gaussian's standard deviation of 0.49 to 0.52 meV, which is four spacings of the lower half of the modes. The modes have Bose–Einstein statistics, and the structure is frozen at every temperature. Anharmonicity, the long free paths of sound waves, any electrons' heat and a film's interfaces are left out.", "known_error": "It usually reads low, and it failed its check on changes. For about 35 chalcogenide glasses and films at room temperature, it gave a median of about 0.75 of the measured value, and 0.6 to 1.15 for eight in ten. Most bulk selenides read about 0.7, as did Ge₂Sb₂Te₅, the best-measured film, while one laboratory's films and two Te-rich glasses mostly read high. It followed the changes among bulk Ge–Ga–Se glasses, but among like tellurides it did worse than assuming none. Other temperatures are unchecked, and many such glasses soften or crystallise below 600 K.", "numerical_tests": "In tests on about ten chalcogenide cells, another k-point moved the value at 300 K by up to 4%, and the recommended 500 eV by about 1% at most. Leaving out the Born charges' forces lowered it by 2 to 6%. VASP's force constants, with our own sum, gave 7% more in one cell. Twice the atoms moved GeSe₂'s by −1 ± 3%.", "at_300_k_w_per_m_k": 0.163, "its_standard_error_over_the_cells": 0.004, "by_cell_at_300_k_w_per_m_k": {"1": 0.159, "2": 0.154, "3": 0.164, "4": 0.162, "5": 0.158, "6": 0.18}, "thermal_diffusivity_at_300_k_mm2_per_s": 0.125, "by_temperature_w_per_m_k": {"100 K": 0.139, "150 K": 0.152, "200 K": 0.157, "250 K": 0.161, "300 K": 0.163, "400 K": 0.165, "500 K": 0.166, "600 K": 0.166}}, "minimum_thermal_conductivity": {"method": "Cahill and Pohl's formula, for comparison, with the speeds of sound from Voigt's averages of VASP's r²SCAN+rVV10 elastic constants. For those a learned potential proposed how the ions follow a strain.", "known_error": "It reads high. For about 35 chalcogenides, the value at 300 K was a median 1.3 times the measured one, and 1.1 to 2.1 for eight in ten. Such cells' Young's moduli average about 14% under the measured ones, so the speeds are probably a little low.", "longitudinal_and_transverse_speeds_km_per_s": [3.3, 1.89], "at_300_k_w_per_m_k": 0.41, "at_high_temperature_w_per_m_k": 0.42}, "thermodynamics": {"method": "Our harmonic sums over the same r²SCAN+rVV10 modes of our DFT code, at constant volume.", "known_error": "They weren't checked against measurements. They leave out anharmonicity, expansion, the glass transition and the configurational entropy.", "heat_capacity_j_per_g_k": {"100 K": 0.192, "150 K": 0.239, "200 K": 0.267, "250 K": 0.285, "300 K": 0.296, "400 K": 0.308, "500 K": 0.315, "600 K": 0.318}, "vibrational_entropy_at_300_k_j_per_k_and_mole_of_atoms": 35.4, "zero_point_energy_mev_per_atom": 36.4}, "vibrations": {"method": "Our sums over the same harmonic r²SCAN+rVV10 modes and Allen–Feldman diffusivities of our DFT code, with the cells pooled. A participation ratio is 1 where all atoms share a mode's energy equally.", "known_error": "They weren't checked against measurements. In four cells of various glasses, VASP's wavenumbers agreed within about 5 cm⁻¹ (root mean square). So small a cell describes the lowest band poorly, and overstates a localised mode's participation ratio.", "columns": ["per cent of the modes", "their mean diffusivity in mm²/s", "per cent of the conductivity at 300 K", "their mean participation ratio at Γ", "per cent of the infrared intensity at Γ, by the Born charges of cell 3"], "by_wavenumber_per_cm": {"0 to 50": [11.2, 0.328, 32.6, 0.24, 3.0], "50 to 100": [25.1, 0.189, 41.8, 0.33, 7.8], "100 to 150": [13.1, 0.094, 10.6, 0.26, 9.7], "150 to 200": [10.7, 0.061, 5.5, 0.19, 17.3], "200 to 250": [7.0, 0.056, 3.1, 0.17, 6.1], "250 to 300": [5.3, 0.036, 1.5, 0.14, 9.2], "300 to 350": [8.1, 0.036, 2.1, 0.1, 19.2], "350 to 400": [8.2, 0.031, 1.8, 0.1, 16.4], "400 to 450": [5.2, 0.02, 0.7, 0.09, 4.6], "450 to 500": [4.8, 0.016, 0.4, 0.09, 4.8], "500 to 550": [1.2, 0.002, 0.0, 0.04, 1.9]}}, "run_times": ["r²SCAN+rVV10 relaxation, perturbation theory and Allen–Feldman sums in our DFT code, 5 runs (100 atoms): 565 to 705 s each on 16 vCPUs (AMD EPYC).", "r²SCAN+rVV10 relaxation, perturbation theory with a field and Allen–Feldman sums in our DFT code (100 atoms): 797 s on 16 vCPUs (AMD EPYC)."]}